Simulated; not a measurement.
{"formula": "Mg2CdBr6", "space_group": "P-31m", "property": "spin–orbit splittings at the band edges", "method": {"name": "r²SCAN with spin–orbit coupling", "program": "dft", "known_error": "In our tests on 11 semiconductors with no atom heavier than tellurium, r²SCAN's split-off energies were typically 5% under the measured ones (in Carrier and Wei, arXiv:cond-mat/0403409), while its gaps are usually too narrow, and its spin splittings have had only one test against measurement (Sakano et al., arXiv:1205.3005)."}, "notes": ["The bands, and so the gap, were made self-consistent with spin–orbit coupling, with no atom moved.", "The crystal has an inversion, which with time reversal keeps every level twofold, so no band's spins are split.", "The remaining notes are on the crystal's structure and ground state.", "The gap of a halide in r²SCAN+rVV10 is typically 25 to 35% too narrow, by our tests."], "values": {"r²SCAN_gap_without_the_coupling_eV": 4.09, "r²SCAN_gap_with_the_coupling_eV": 4.04, "valence_top_at": "Γ", "conduction_bottom_at": "Γ", "valence_spin_splitting_meV": 0, "valence_spin_splitting_coefficient_α_eV_Å": 0, "conduction_spin_splitting_meV": 0, "conduction_spin_splitting_coefficient_α_eV_Å": 0}, "structure": {"cell": {"a": 6.722, "c": 6.279}, "sites": [["Mg", "2c", "1/3", "2/3", 0], ["Cd", "1a", 0, 0, 0], ["Br", "6k", 0.3442, 0, 0.2426]], "relaxed_in": "r²SCAN+rVV10", "starting_structure": "a calculated one from the Alexandria database"}, "ground_state": {"method": "r²SCAN+rVV10", "program": "dft", "energy_above_hull_meV_per_atom": 5, "magnetic_order": "none"}, "notes_on_the_results": {"notes": ["Without the coupling, neither edge is a threefold level that lies clear of the other bands, so no split-off energy is given."]}, "run_times": {"this_property": ["r²SCAN single point, 2 runs (9 atoms): 7 s (4×4×4 k-mesh) and 11 s (192 k-points) on 4 vCPUs (AMD EPYC).", "r²SCAN single point with band energies, 2 runs (9 atoms, 4×4×4 k-mesh): 7 s (bands at 22 k-points) and 11 s (bands at 48 k-points) on 4 vCPUs (AMD EPYC).", "r²SCAN+SOC single point with band energies (9 atoms, 4×4×4 k-mesh, with a search for the band edges over many further k-points): 8 s on 16 vCPUs (AMD EPYC).", "Together these used 4.5 vCPU-minutes."]}}